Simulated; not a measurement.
{"formula": "Ba3CoN3", "space_group": "P6_3/m", "property": "Bader charges", "method": {"name": "r²SCAN, with Bader's analysis of the density", "program": "our DFT code", "known_error": "In our tests on over 100 crystals, our DFT code's and VASP's mean charges of an element differed by 0.01 e in the median, and by about 0.3 e at most, in perchlorates, where our DFT code's match a calculation with all the electrons."}, "notes": ["A Bader charge is not an oxidation state: in a salt it's usually smaller, and in an alloy it also counts how the atoms share the space.", "Our own script averages the atoms' charges, and gives any maximum of the density on a bond between two like atoms of a non-metal or metalloid to those atoms.", "Electrons between the atoms, as in an electride, count as an atom's unless the density has a maximum there.", "The remaining notes are on the crystal's structure and ground state.", "r²SCAN can give a metal moments that are too large, or that the real one lacks, and can choose the wrong order."], "caution": "The crystal's structure or ground state is in some doubt; see the notes after the results.", "structure": {"cell": {"a": 8.213, "c": 5.464}, "sites": [["Ba", "6h", 0.3644, 0.0697, 0.25], ["Co", "2c", "1/3", "2/3", 0.25], ["N", "6h", 0.126, 0.6858, 0.25]], "relaxed_in": "r²SCAN", "starting_structure": "a calculated one from the Materials Project"}, "values": {"mean_charges_e": {"Ba": 1.28, "Co": 0.79, "N": -1.54}, "mean_basin_volumes_Å3": {"Ba": 29.9, "Co": 14.7, "N": 18.4}}, "ground_state": {"method": "r²SCAN", "program": "our DFT code", "energy_above_hull_meV_per_atom": 0, "magnetic_order": "antiferromagnetic"}, "notes_on_the_results": {"notes": ["The remaining notes are on the crystal's structure and ground state.", "A non-collinear magnetic order, of which none was calculated, is likely to be lower.", "The ground state's bands, in r²SCAN, touch or overlap only slightly, and that functional can close a real gap."]}, "run_times": {"this_property": ["Our DFT code, r²SCAN single point with Bader charges (28 atoms, 144 k-points, spin-polarised): 61 s on 16 vCPUs (AMD EPYC)."]}}